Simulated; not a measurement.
{"formula": "Rb6Zn4Sn5S17", "space_group": "I-4m2", "property": "orbital make-up of the electronic states", "method": {"name": "r²SCAN+rVV10, with Löwdin's projections of the states", "program": "our DFT code", "known_error": "In our tests on 61 crystals, our DFT code and VASP agreed within 0.05 eV on a centre and 1 point on a share nine times in ten, but another choice of orbitals often changes a share by 10 to 60% of itself, and typically moves a centre by 0.1 eV, or by 0.3 for an early metal's d and 0.7 for a metal's p."}, "notes": ["Our DFT code projects the states on free atoms' orbitals, made orthogonal by Löwdin's method, and our own script averages over energy, so counts and shares are approximate.", "A shell's centre is the mean energy of the middle 80% of its filled states, over all its element's atoms, and its marks are the means around their 10% and 90% points. Its count includes its share of the bonds, so a formally empty shell has one too.", "In our tests against measurement (in arXiv:1505.05245 and arXiv:2007.11150), r²SCAN put the d states of Zn and Cd 1.6 to 3.2 eV too high.", "Energies are from the valence-band top, and states are counted down to −17 eV. A shell may have gaps between its marks, so its centre is a mean and needn't be a level. Weight in a distant band can pull a mark far out, and the centre too.", "The shares of the highest filled and the lowest empty state are means over any states that are degenerate with them. Those within 0.3 eV can differ, since a flatter band nearby can outweigh that state.", "The rest of the states lies in shells that aren't named, such as most elements' outer s, or in no orbital, as between the atoms. At the lowest empty state it is so large that the named shells are a poor description. Most metals' empty p shells aren't projected on, so their neighbours' counts and shares take in part of that weight.", "These states are calculated without spin–orbit coupling, which would split Rb 4p and Sn 5p.", "The remaining notes are on the crystal's structure and ground state.", "The gap in r²SCAN+rVV10 is typically 20 to 30% too narrow, by our tests."], "structure": {"cell": {"a": 13.893, "c": 9.771}, "sites": [["Rb", "2a", 0, 0, 0], ["Rb", "2c", 0, 0.5, 0.25], ["Rb", "8g", 0.2584, 0.2584, 0], ["Zn", "8i", 0.1373, 0, 0.6362], ["Sn", "2d", 0, 0.5, 0.75], ["Sn", "8i", 0.2241, 0, 0.2805], ["S", "2b", 0, 0, 0.5], ["S", "8i", 0.2815, 0, 0.5109], ["S", "8i", 0.3562, 0, 0.1102], ["S", "16j", 0.135, 0.1409, 0.2236]], "relaxed_in": "r²SCAN+rVV10", "starting_structure": "a guess, made by putting other elements into another crystal's structure, and relaxing or resizing it with learned potentials"}, "values": {"filled_shells": {"Rb 4p": {"electrons_per_atom": 6.0, "centre_eV": -9.67, "lower_mark_eV": -11.1, "upper_mark_eV": -9.4}, "Zn 3d": {"electrons_per_atom": 10.0, "centre_eV": -5.68, "lower_mark_eV": -6.1, "upper_mark_eV": -4.9}, "Sn 5s": {"electrons_per_atom": 1.2, "centre_eV": -8.04, "lower_mark_eV": -13.0, "upper_mark_eV": -5.2}, "Sn 5p": {"electrons_per_atom": 2.0, "centre_eV": null, "lower_mark_eV": null, "upper_mark_eV": -2.1}, "S 3p": {"electrons_per_atom": 4.9, "centre_eV": -1.69, "lower_mark_eV": -4.6, "upper_mark_eV": -0.3}}, "shares_within_0.3_eV_of_the_valence_band_top_percent": {"S 3p": 95, "Zn 3d": 2, "the rest": 2}, "shares_within_0.3_eV_of_the_conduction_band_bottom_percent": {"S 3p": 36, "Sn 5s": 27, "Sn 5p": 2, "the rest": 35}, "shares_of_the_highest_filled_state_percent": {"S 3p": 98, "Zn 3d": 1, "the rest": 1}, "shares_of_the_lowest_empty_state_percent": {"S 3p": 30, "Sn 5s": 25, "Sn 5p": 2, "the rest": 43}}, "ground_state": {"method": "r²SCAN+rVV10", "program": "our DFT code", "energy_above_hull_meV_per_atom": 13, "magnetic_order": "none"}, "notes_on_the_results": {"notes": ["Part of Sn 5p lies far down, among the s bands, which pull its lower mark down to −12.1 eV, and can pull its centre too, which comes out at −5.41 eV, so neither is given as a value.", "The highest energy at which Rb 4p holds most of the states is −9.34 eV, and the next band begins 2.25 eV above that.", "The remaining notes are on the crystal's structure and ground state.", "The crystal's relaxation began in space group C2 with 32 atoms in the primitive cell, and ended within 0.03 Å of the higher symmetry of space group I-4m2."]}, "run_times": {"this_property": ["Our DFT code, r²SCAN+rVV10 single point with density of states (32 atoms, 48 k-points, 294-point k-mesh for the density of states): 23 min on 16 vCPUs (Intel Xeon)."]}}